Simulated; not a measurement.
{"what": "The passage of one F atom through graphene with a four-atom hole (one C and its three neighbours).", "series": ["Non-metal atoms through graphene with a four-atom hole (one C and its three neighbours) (the atom changes)", "F atoms through openings in graphene (the opening changes)"], "method": "Plane-wave PAW DFT in VASP 6.6.1, with Gaussian smearing of 0.05 eV, and a correction of the energy for the cell's dipole. Structures, and every value that names no other method, are from r²SCAN+rVV10 on a shifted 2×2 k-mesh, at its own lattice constant. Structures, paths and vibrations are on quicker settings (450 eV, coarser grids and softer datasets), and the values under energies are single points at 500 eV. At each minimum and top the next lower total moment was tried too. So was the next higher, if the free guest and the empty sheet have that much, if moments were opposed, or if the gap for turning a spin was under 1.2 eV. Where a low-lying state had two or more unpaired electrons on separate atoms, one start with those opposed was tried as well. The values of HSE06+D3(BJ), rev-vdW-DF2, RPBE+D3(0) are single points at those structures, from r²SCAN+rVV10's lowest spin state and any of another total within 0.4 eV, and not their own minima or saddles. D3 is added by the library dftd3, with no three-body term. Each value under energies includes the change that r²SCAN+rVV10 gave on a shifted 4×4 k-mesh. The periodic cell is neutral, with one guest, and the sheet free-standing, with no substrate or field. Spin is collinear, with no spin–orbit coupling. Energies are static, with no zero-point or thermal terms, except where they say so.", "search": "The learned potential PET-MAD-S 1.6 proposed the structures: it dropped the atom on up to ten spots of each face (or of one, where they're alike) and put it at 16 random places in the sheet, all within 3.1 Å of the defect's middle, and relaxed 3 ways through, of which 1 had its minima relaxed in DFT. The minima and tops given here were then relaxed in r²SCAN+rVV10, with every atom free and the cell fixed, by our own optimiser. A hop's images were roughly relaxed across it, each with a spring to its proposed place, and its saddle was then converged with no spring. A saddle's order was tested only in the guest's own vibrations. The atom was also dropped into the widest channel in r²SCAN+rVV10 itself, and straight over the potential's best landing if that lay within the sheet and no other drop had reached it. The potential disfavours an unbonded atom, so DFT also tried it in the widest straight channel, which promised no lower way. The path is the lowest over all those hops, which may be joined through copies by symmetry. Hops that looked far lower than the highest weren't climbed. No path was tried on which the atom stays behind in place of one of the sheet's, or carries one away, so a lower route may exist.", "lab_check": "This kind missed its only measured barrier: r²SCAN+rVV10 gives 4.2 eV for H through flat graphene, four times the 1.0 eV that one lab infers for it (Sun et al., arXiv:1912.09220), perhaps of another process. H's binding to graphene is within 3% of a value inferred from its lifetime on graphite, and Si's bond in graphene's vacancy within 4% of its imaged length. Six of seven observed sites or moments are right. The exception is H on h-BN, which is seen on B in a thin film, and here rests unbonded. Nothing is checked for the chalcogenides, or for a barrier at a defect.", "known_errors": "The search can miss a lower path or minimum. Two random cases that were searched again, harder and from another seed, gave the same within 1 meV, which is too few to say how often. The cell's size is still untested for atoms. The other functionals are at the main one's lattice constant, so part of their spread is strain. In graphene and h-BN, RPBE gains about 0.8 eV for each Å by which the sheet's bonds lengthen in all, which can be most of a low barrier, and rev-vdW-DF2 a third of that. ", "definitions": "A minimum counts if the guest has pulled none of the sheet's atoms from its place and lies within 3.9 Å of the defect's axis, or else only where no other was found. A landing is the lowest such one that an atom dropped from that side relaxed into, which can lie within the sheet, or any lower one on the paths at over 0.5 Å from the middle on that side, if the way from there has the same top. A barrier is the path's top over that landing, so it leaves out the energy to get away again afterwards. The binding energy is the free atom's and the empty sheet's, less that of the deepest minimum that counts, which needn't lie on the path. A height is over the sheet's middle plane, as that lies about the atom. ", "empty_sheet": {"cell": "C68", "lattice_constant_A": 2.456, "faces_are_alike": true, "widest_straight_channel_radius_to_the_nuclei_A": 2.25, "buckling_A": 0.0, "cell_moment_muB": {"r²SCAN+rVV10": 1.0, "HSE06+D3(BJ)": 1.0, "rev-vdW-DF2": 0.01, "RPBE+D3(0)": 0.01}, "about_the_moments": "On the finer k-mesh r²SCAN+rVV10 gives the cell 1.22 μB, so these moments come partly from the coarser one.", "about": "It was relaxed from the lowest form that an earlier search, in our DFT code, had found from starts near the plain cut. One whose atoms have hopped to other sites could be lower.", "largest_move_as_the_opening_relaxed_A": 0.43}, "free_atom_moment_muB": {"r²SCAN+rVV10": 1.0, "HSE06+D3(BJ)": 1.0, "rev-vdW-DF2": 1.0, "RPBE+D3(0)": 1.0}, "outcome": "There is no barrier to give, as no path gave a reliable top. The roughly relaxed images of a path with no reliable top rise to about 0.6 eV over the upper landing, in r²SCAN+rVV10 on the quicker settings, though they may have skipped a higher point, or lie over a lower way.", "energies": {"binding_energy_eV": {"r²SCAN+rVV10": 2.95, "HSE06+D3(BJ)": 2.86, "rev-vdW-DF2": 3.17, "RPBE+D3(0)": 2.78}, "deepest_minimum_over_half_a_molecule_of_F₂_eV": {"r²SCAN+rVV10": -2.11, "HSE06+D3(BJ)": -2.11, "rev-vdW-DF2": -2.0, "RPBE+D3(0)": -1.8}, "deepest_minimum_over_an_adatom_on_the_perfect_sheet_eV": {"r²SCAN+rVV10": -1.43, "HSE06+D3(BJ)": -1.62, "rev-vdW-DF2": -1.28, "RPBE+D3(0)": -1.24}}, "agreement": {"binding_energy": "The 4 functionals span 0.39 eV (13% of r²SCAN+rVV10's value), and agree on the sign."}, "landing_from_above": {"height_A": 1.61, "nearest_neighbours_A": {"C": [1.43]}, "moment_in_the_guest's_paw_sphere_muB": 0.0, "guest_bader_charge_e": -0.62, "largest_move_of_a_sheet_atom_A": 0.35, "cell_moment_muB": 0}, "held_in_the_widest_channel": {"about": "In r²SCAN+rVV10 on the quicker settings, with the atom held at the height at which that is narrowest, and all else roughly relaxed on a spring. It needn't be a minimum or a saddle.", "over_the_free_atom_eV": -0.35}, "path": {"about": "From above to below, in r²SCAN+rVV10 on the quicker settings and the coarser mesh. Energies count from the landing from above, and the images' include the smearing's entropy. Images are only roughly relaxed, on springs, and can lie a few per cent over a saddle. Of two humps in a hop that mirror each other only one was climbed.", "steps": [{"minimum_eV": 0.0, "height_A": 1.61, "nearest_neighbours_A": {"C": [1.43]}}, {"hop": "it gave no reliable top"}, {"minimum_eV": 0.47, "height_A": 0.0, "nearest_neighbours_A": {"C": [1.52, 1.53]}}, {"hop": "it gave no reliable top"}, {"minimum_eV": 0.0, "height_A": -1.61, "nearest_neighbours_A": {"C": [1.43]}}], "crosses_this_far_from_the_axis_A": 1.4}, "structures": {"about": "Cartesian positions in Å, from r²SCAN+rVV10, of the guest and then of 24 of the sheet's atoms about its way.", "cell": [[14.737, 0.0, 0.0], [-7.368, 12.762, 0.0], [0.0, 0.0, 14.0]], "empty": ["C -0.87 2.08 0.00", "C -2.41 4.20 0.00", "C -1.16 3.49 0.00", "C 1.37 -1.79 0.00", "C 2.45 -2.76 0.00", "C 2.23 -0.29 0.00", "C 3.61 -0.74 0.00", "C 0.87 2.08 0.00", "C 2.08 1.20 0.00", "C 0.00 4.28 0.00", "C 1.16 3.50 0.00", "C 3.50 2.02 0.00", "C 2.41 4.20 0.00", "C -4.85 -0.02 0.00", "C -3.61 -0.74 0.00", "C -4.81 1.39 0.00", "C -3.71 -2.14 0.00", "C -2.45 -2.76 0.00", "C -2.24 -0.29 0.00", "C -3.50 2.02 0.00", "C -2.09 1.21 0.00", "C -3.61 3.47 0.00", "C -1.37 -1.79 0.00", "C 0.00 -2.41 0.00"], "landing_from_above": ["F -0.76 1.86 1.76", "C -0.89 2.05 0.35", "C -2.41 4.21 0.08", "C -1.17 3.53 0.13", "C 1.37 -1.79 0.01", "C 2.45 -2.75 0.01", "C 2.26 -0.29 0.00", "C 3.62 -0.74 0.00", "C 0.97 2.09 0.00", "C 2.15 1.22 0.01", "C -0.01 4.27 0.03", "C 1.19 3.49 -0.01", "C 3.52 2.02 -0.01", "C 2.42 4.21 -0.03", "C -4.86 -0.02 -0.04", "C -3.65 -0.75 -0.05", "C -4.83 1.39 -0.02", "C -3.72 -2.15 -0.05", "C -2.45 -2.75 -0.03", "C -2.28 -0.27 -0.02", "C -3.52 2.01 0.01", "C -2.19 1.18 0.02", "C -3.62 3.47 0.05", "C -1.37 -1.80 -0.01", "C 0.00 -2.40 0.00"]}, "run_times": ["r²SCAN+rVV10 relaxations of the perfect sheet's unit in VASP, at eight lattice constants (2 atoms): 292 s on 8 vCPUs (AMD EPYC).", "r²SCAN+rVV10 relaxation in VASP, with any trials of other spin states, 6 runs (68 to 69 atoms): 2,913 to 7,796 s each on 16 vCPUs (AMD EPYC, Intel Xeon).", "a search for resting places and paths, by the learned potential PET-MAD-S 1.6 (69 atoms): 286 s on 8 vCPUs (AMD EPYC).", "r²SCAN+rVV10 relaxation of one image across its path, in VASP, 19 runs (69 atoms): 736 to 5,733 s each on 16 vCPUs (AMD EPYC, Intel Xeon).", "r²SCAN+rVV10 search for a saddle in VASP, with the guest's vibrations and any trials of other spin states there, 2 runs (69 atoms): 5,341 to 7,917 s each on 16 vCPUs (AMD EPYC).", "r²SCAN+rVV10 search for a saddle in VASP, which didn't settle, 3 runs (69 atoms): 25,493 to 25,981 s each on 16 vCPUs (AMD EPYC, Intel Xeon).", "single points in VASP, with any trials of other spin states, by r²SCAN+rVV10, rev-vdW-DF2, RPBE+D3(0), 2 runs (68 to 69 atoms): 5,218 to 9,181 s each on 16 vCPUs (AMD EPYC).", "single points in VASP, with any trials of other spin states, by r²SCAN+rVV10, HSE06+D3(BJ), 2 runs (68 to 69 atoms): 4,540 to 8,887 s each on 32 vCPUs (AMD EPYC).", "single points in VASP, with any trials of other spin states, by r²SCAN+rVV10, rev-vdW-DF2, RPBE+D3(0), 2 runs (1 to 2 atoms): 195 to 366 s each on 8 vCPUs (AMD EPYC).", "single points in VASP, with any trials of other spin states, by r²SCAN+rVV10, HSE06+D3(BJ), 2 runs (1 to 2 atoms): 161 to 342 s each on 8 vCPUs (AMD EPYC).", "single points in VASP, with any trials of other spin states, by r²SCAN+rVV10 (1 atoms): 207 s on 8 vCPUs (AMD EPYC).", "r²SCAN+rVV10 relaxation in VASP, with any trials of other spin states (2 atoms): 161 s on 8 vCPUs (Intel Xeon)."]}